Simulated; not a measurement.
{"formula": "Pt2Zn13", "space_group": "P-1", "property": "plasma frequency and Fermi velocity", "method": {"name": "r²SCAN", "program": "The DFT code and BoltzTraP2 26.3.1", "known_error": "In our tests on 28 metals, its plasma frequencies missed the measured ones by 13% in the median and were mostly too high, most of all in the magnets Fe and FeSn, at 1.7 and 2.6 times the measured."}, "notes": ["BoltzTraP2 interpolated the bands from 11251 irreducible k-points. The sums over the Fermi surface are at 300 K, without spin–orbit coupling. The plasma frequency is Drude's, unscreened. All electrons are taken to have one mean free path λ, which isn't calculated. Correlations that make electrons heavier are left out."], "caution": "The crystal's structure or ground state is in some doubt; see the notes after the results.", "values": {"plasma_frequency_eV": 5.48, "rms_fermi_velocity_1e5_m_per_s": 8.73, "resistivity_times_mean_free_path_1e-16_ohm_m2": 15.4, "lowest_plasma_frequency_eV": 5.01, "highest_plasma_frequency_eV": 5.94, "resistivity_times_mean_free_path_along_best_axis_1e-16_ohm_m2": 13.6, "resistivity_times_mean_free_path_along_worst_axis_1e-16_ohm_m2": 17.4}, "structure": {"cell": {"a": 5.185, "b": 6.602, "c": 6.76, "alpha": 95.01, "beta": 105.45, "gamma": 100.55}, "sites": [["Pt", "2i", 0.2829, 0.1507, 0.3737], ["Zn", "1a", 0, 0, 0], ["Zn", "2i", 0.0238, 0.6102, 0.8542], ["Zn", "2i", 0.105, 0.248, 0.7164], ["Zn", "2i", 0.2712, 0.535, 0.5205], ["Zn", "2i", 0.2433, 0.9032, 0.6655], ["Zn", "2i", 0.4526, 0.3147, 0.0804], ["Zn", "2i", 0.3688, 0.7668, 0.2309]], "relaxed_in": "r²SCAN", "starting_structure": "a calculated one from the Alexandria database"}, "ground_state": {"method": "r²SCAN", "program": "dft", "energy_above_hull_meV_per_atom": 51, "magnetic_order": "none"}, "notes_on_the_results": {"notes": ["The plasma frequency is 5.94 eV at 25° from [11−1], 5.45 at 19° from [1−11] and 5.01 at 17° from [111], with a root mean square of 5.48. On their own k-mesh, these sums have 0.22 states per eV and atom at the Fermi level.", "The resistivity times λ is 13.6 × 10⁻¹⁶ Ω m² at 22° from [11−1], 15.5 at 16° from [1−11] and 17.4 at 15° from [111], with a harmonic mean of 15.4.", "The remaining notes are on the crystal's structure and ground state.", "The crystal's relaxation moved far from the starting structure.", "Started from a learned potential's guess instead, DFT relaxes the crystal into another form, with space group P-1 and 14.90 Å³ per atom, which is 7 meV per atom lower, and which the energy above the hull doesn't count."]}, "run_times": {"this_property": ["r²SCAN single point with band energies, 17 runs (15 atoms, 210 k-points): from 27 s (bands at 182 k-points) to 3.0 min (bands at 1,608 k-points) on 16 vCPUs, summing to 16 min.", "BoltzTraP2, band interpolation and Boltzmann transport, 3 runs (15 atoms): from 7 s (5 bands, 182 irreducible k-points) to 15 s (6 bands, 1,298 irreducible k-points) on 4 vCPUs (Intel Xeon), summing to 31 s.", "BoltzTraP2, band interpolation and Boltzmann transport, 2 runs (15 atoms, 6 bands): 38 s (3,980 irreducible k-points) and 5.8 min (11,251 irreducible k-points) on 32 vCPUs.", "Together these used 7.8 vCPU-hours."]}}